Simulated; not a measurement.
{"formula": "Mg4Te3S", "space_group": "Pmn2_1", "property": "point defect", "of": {"defect": "S vacancy"}, "method": {"name": "HSE06 supercell at one k-point, with the atoms held where r²SCAN+rVV10 left them after a search in PBEsol, and corrected for its size", "program": "VASP 6.6.1, with our DFT code for the band gap and the permittivities, and pydefect 0.10.1 for the correction", "known_error": "Seven anion vacancies' levels were 0.5 eV from measured ones on average."}, "notes": ["Charges from +2 to −2 were calculated, in a supercell of 48 atoms whose images lie 10.5 Å apart. There, at one mean-value k-point, away from Γ, VASP relaxed 14 defect structures with PBEsol, and then, with r²SCAN+rVV10, the best at each charge that the defect held. A relaxation stops, often at its first step in the second functional, once it is predicted to gain under 4 meV more in the first or 8 meV in the second, and that gain is counted. One that runs out of steps may have up to 50 meV left. The size correction (after Kumagai and Oba) uses a static permittivity of 7.1 to 7.6 by axis.", "Only the nearest neighbours are listed, so longer bonds may be left out.", "The remaining notes are on the crystal's structure and ground state.", "The gap in r²SCAN+rVV10 is typically 20 to 30% too narrow, by our tests.", "With spin–orbit coupling a gap in r²SCAN+rVV10 is usually too narrow, so it needn't be nearer the real one than the gap without."], "caution": "Some of these results are doubtful; see the notes after them.", "structure": {"cell": {"a": 8.837, "b": 7.648, "c": 7.172}, "sites": [["Mg", "2a", 0, 0.1335, 0], ["Mg", "2a", 0, 0.8259, 0.4546], ["Mg", "4b", 0.2308, 0.6783, 0.0009], ["Te", "2a", 0, 0.1581, 0.6114], ["Te", "4b", 0.2481, 0.3301, 0.1127], ["S", "2a", 0, 0.8285, 0.1112]], "relaxed_in": "r²SCAN+rVV10", "starting_structure": "a calculated one from the Alexandria database"}, "values": {"host_band_gap_eV": 3.34, "stable_charges": [2, 0, -1], "further_charges_may_be_stable": true, "transition_levels": [{"charges": "+2/0", "above_valence_band_eV": 1.38, "below_conduction_band_eV": 1.96}, {"charges": "0/-1", "above_valence_band_eV": 3.09, "below_conduction_band_eV": 0.25}]}, "ground_state": {"method": "r²SCAN+rVV10", "program": "our DFT code", "energy_above_hull_meV_per_atom": 28, "magnetic_order": "none"}, "notes_on_the_results": {"notes": ["VASP then ran HSE06 on five of the defect's structures and on the perfect cell, with the atoms held. Those are the states that were stable in r²SCAN or might become so, and the hybrid hasn't tested any other charge. The valence-band top is the perfect cell's highest level, moved by r²SCAN's step from its k-point to the true top, and the gap of 3.3 eV is HSE06's by our DFT code. These values leave out spin–orbit coupling, which narrows the ground state's gap by 0.18 eV.", "As the Fermi level rises through the gap, the defect's charge goes from +2 to 0, then −1. (+2/0) lies 1.38 eV above the valence-band top and 1.96 eV below the conduction-band bottom. It takes more than one electron at once (negative U), and there the charge +1 lies 0.20 eV higher. (0/−1) lies 3.09 eV above the valence-band top and 0.25 eV below the conduction-band bottom.", "Counting from the valence-band top, the study from r²SCAN+rVV10's energies, in the same gap, has (+2/0) at 1.28 eV; (0/−1) at 3.05 eV.", "At a charge of +2, one Mg atom nearby moves 1.0 Å away from the site, and then has 3 Te at 2.66 Å, while 3 other Mg atoms move 0.8 Å away from the site. At a charge of 0, its 4 nearest Mg (at first 2.47 Å away) move about 0.25 Å inwards. At a charge of −1, with one unpaired electron and 51% of the atoms' spin on four Mg, its 4 nearest Mg (at first 2.47 Å away) move by 0.2 to 0.4 Å inwards.", "The study in r²SCAN has these doubts, which the hybrid hasn't tested. With the Fermi level at the valence-band top, Te on S's site and a distant vacancy of Te together cost 0.6 eV less, so there this vacancy may turn into such a pair.", "HSE06 often makes so wide a gap too narrow, by a few tenths of an eV or, in the widest, by over 2 eV, so levels may lie further from one edge or both than is given, and one just inside the true gap may be missed.", "The remaining notes are on the crystal's structure and ground state.", "Learned potentials relaxed some other structures of this formula and put them higher, and DFT didn't calculate them, so one may still be lower."]}, "run_times": {"this_property": ["Our DFT code, r²SCAN single point, 2 runs (16 atoms): 15 s (24 k-points) and 38 s (96 k-points) on 4 vCPUs (AMD EPYC).", "Our DFT code, r²SCAN single point with band energies (16 atoms, 24 k-points, bands at 57 k-points): 16 s on 16 vCPUs (AMD EPYC).", "Our DFT code, r²SCAN single point with band energies, 2 runs (16 atoms): 25 s (24 k-points, bands at 11 k-points) and 28 s (54 k-points, bands at 4 k-points) on 4 vCPUs (AMD EPYC).", "Our DFT code, HSE06 single point with band energies (16 atoms, 3×3×3 k-mesh, bands at 3 k-points): 2.4 min on 16 vCPUs (AMD EPYC).", "Our DFT code, r²SCAN DFPT Γ-point phonons, permittivity and Born charges with their ground state (16 atoms, 24 k-points, further k-points of its own for the field's response): 1.7 min on 16 vCPUs (AMD EPYC).", "pydefect, finite-size charge corrections, 18 runs: 2 to 3 s each on 4 vCPUs, summing to 37 s.", "Its runs, timed or not, include those on the perfect crystal, and the semilocal search for the defect's structures."]}}